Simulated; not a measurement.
{"formula": "BaNiO2", "space_group": "Cmcm", "property": "barrier to an ion's migration", "of": {"ion": "O", "charge": -2, "mechanism": "interstitial", "path": "the easiest"}, "method": {"name": "r²SCAN+U (U = 2.4 eV on Ni) in a supercell, on paths from nudged elastic bands in the learned potential PET-MAD", "program": "The DFT code, with UPET 0.3.1 and ASE 3.30 for the paths", "known_error": "For insulators' own interstitials we have compared only four barriers with measurements, and plain r²SCAN was 0.2 to 0.4 eV too low for F in three fluorites, and 0.06 for Ag in AgBr; the highest of those barriers is about 1.0 eV."}, "notes": ["The barrier is the least energy, above the lowest form of one isolated interstitial, at which the hops that were found join into an endless path. The energy to make the interstitial, its binding to other defects, and zero-point motion are left out.", "The potential's own figures, the hops' lengths and the size corrections come from structures that the learned potential PET-MAD relaxed and DFT didn't. The potential was trained on r²SCAN, and has no notion of charge.", "Each energy has its own size correction, for the strain between the defect and its periodic copies, which the potential finds in a cell of 288 atoms. By a sum over point charges, the charge's interaction with its copies makes the barrier too high by about 0.8 eV divided by the static permittivity, which wasn't calculated.", "The search follows a limited number of forms and hops, and can miss a lower path.", "Fixed settings of the search for hops, unless a run says otherwise: BFGS relaxes the defect's forms to 0.015 eV/Å or for 150 steps, whichever comes first. Each hop is first relaxed halfway along, in up to 5 of the roomiest ways past the atoms in between. Only hops that may bear on a barrier, and a few more, get a band, by one of those ways. Another way gets one only if its middle lies below that band's top, so a lower way can be missed. A band starts with 5 to 9 images between its ends, and has springs of 1 eV/Å² and the improved tangent. FIRE moves it to 0.3 eV/Å or for 25 steps, and then, with its top image climbing and looser limits for the others, to 0.04 eV/Å or for 80 steps. A band that passes a resting place is split there. A top image that hasn't settled is then moved on its own, by BFGS. A hop is given up if its ends relax to other places, if over 0.12 eV/Å is left on its top image, or if an atom jumps over 2.2 Å between images. In a larger cell BFGS relaxes each form and saddle to 0.01 eV/Å or for 110 steps, with a saddle kept from moving along its band. Any band still running 120 minutes into the search is stopped, and so is any relaxation at 180 minutes.", "Fixed settings of DFT's correction of a hop: it takes up to 10 quasi-Newton steps, which start from the potential's force constants and move no atom over 0.2 Å. They end once the next is predicted to change the energy by under 0.02 eV, or 0.06 after the last that is allowed, and that change is added. A saddle whose first forces reach 0.15 eV/Å (rms) is also tested by a step off it, if any step is left.", "The remaining notes are on the crystal's structure and ground state.", "In a compound of low-spin Fe, Co or Ni without moments, the gap in r²SCAN+U can be too wide as well as too narrow."], "values": {"path_crosses_the_crystal": "in the ab plane", "neighbours_of_the_ion_that_moves_farthest": {"at_the_limiting_saddle": "2 Ni at 1.79 Å and 1 Ba at 2.37 Å", "nearest_other_atom_there": "O at 2.61 Å", "nearest_Ni_there_had_they_not_moved": "1.83 Å", "nearest_Ni_when_it_is_on_its_lattice_site": "2 at 1.88 Å"}, "size_correction_in_the_barrier_eV": -0.21, "by_the_learned_potential_alone": {"energies_along_the_limiting_hop_without_size_correction_eV": [0.0, 0.4, 1.34, 1.74, 1.57, 0.94, 0.0], "limiting_hop_bows_by_Å": 0.4}}, "structure": {"cell": {"a": 5.73, "b": 9.23, "c": 4.749}, "sites": [["Ba", "4c", 0, 0.3456, 0.25], ["Ni", "4a", 0, 0, 0], ["O", "8g", 0.2196, 0.0804, 0.25]], "relaxed_in": "r²SCAN+U (U = 2.4 eV on Ni)", "starting_structure": "a calculated one from the Materials Project"}, "ground_state": {"method": "r²SCAN+U", "program": "dft", "energy_above_hull_meV_per_atom": 22, "magnetic_order": "none"}, "notes_on_the_results": {"notes": ["The supercell has 48 atoms and repeats every 9.2 Å, with the crystal's lattice held. The interstitial is made by adding O²⁻, against a uniform background charge, so no polaron goes with it.", "As the potential relaxes it, without DFT, the interstitial is at (0.50, 0.32, 0.25), with 2 Ni at 2.02 Å and 4 Ba at 2.64 to 2.75 Å.", "On the potential's interstitial and saddle, r²SCAN+U found forces of 0.50 eV/Å (rms). Relaxing them in r²SCAN+U moved atoms by up to 0.40 Å. That took 2 steps for the interstitial and 2 steps for the saddle.", "Of 12 candidate hops, the potential has a finished band for 5. With no correction for the cell's size, it has the limiting hop's top at 1.74 eV. The lowest hops that this calculation left to the potential are one in which 2 atoms move together, by 2.84 and 2.73 Å, with its top at 2.12 eV; one in which 2 atoms move together, by 2.85 and 2.84 Å, at 2.15 eV; one in which 2 atoms move together, by 4.66 and 2.85 Å, at 3.44 eV. Those with no finished band include one of 4.11 Å in the bc plane, whose roughly relaxed middle lies at 2.31 eV.", "No barrier is given for all three directions, since the search in the learned potential failed to reach the saddle of a hop that may decide the barrier, and a second search, in PET-OMat, gave no sound path either.", "In the supercell the potential has 1.74 eV for the saddle that limits its own easiest path, and on the same structures, with no atom moved, a second potential, PET-OMat, has 2.33 eV."]}, "run_times": {"this_property": ["The learned potential PET-MAD, relaxations and nudged elastic bands for an interstitial's hops, then single points of the smaller cell in PET-OMat (49 atoms, at least 5 paths, minima and saddles relaxed again with 289 atoms): 22 min on 16 vCPUs (AMD EPYC).", "The learned potential PET-MAD, finite-difference Hessian to precondition DFT's steps, 2 runs (49 atoms): 30 s each on 4 vCPUs (Intel Xeon).", "r²SCAN+U single point, 7 runs (49 atoms, 1 k-point, charged cell): 16 to 23 s each on 4 vCPUs (AMD EPYC), summing to 2.2 min.", "Together these used 6.1 vCPU-hours."]}}